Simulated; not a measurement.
{"formula": "BaCrV2O8", "space_group": "P-3m1", "property": "relaxed structure and formation energy", "method": {"name": "r²SCAN+U (U = 1 eV on Cr and 1 eV on V)", "program": "dft", "known_error": "On oxides and halides with a U in our tests, it missed measured formation enthalpies by 0.03 eV per atom and volumes by 1% on average. Its competing phases and elements may have used one too. Put on one zero, their energies agreed within 0.13 meV per atom in nine of ten, but about one magnetic run in fifty ended in another state."}, "notes": ["A learned potential took the relaxation's first steps, and DFT finished it. No distortion of lower symmetry was looked for, except any that an order of spins or orbitals brings, so the crystal may be unstable against one.", "The hull is built from a list of measured and predicted phases of these elements, in the same method. Most of those were relaxed by a learned potential and then loosely by DFT, which in a few left the potential's cell as it was.", "The energies of the metals with a U, and of O₂, F₂ and Cl₂, each have a shift that is fitted to measured formation enthalpies.", "A label such as O1 counts that element's sites, in the structure's order.", "The formation energy is relative to bcc Ba, Cr's fitted energy, V's fitted energy and O₂'s fitted energy.", "Our list of phases has no other structure of this formula, so none was compared.", "Its gap is called direct or indirect in the zone of the magnetic cell, which is twice as large as the crystal's primitive cell and folds its bands.", "r²SCAN+U can choose the wrong magnetic order, or give one to a crystal that really has none."], "caution": "Some of these results are doubtful; see the notes after them.", "values": {"formation_energy_eV_per_atom": -2.513, "energy_above_hull_meV_per_atom": 53, "band_gap_eV": 0.77, "gap_is_direct": false, "least_direct_gap_eV": 0.79, "density_g_per_cm3": 3.84, "volume_Å3_per_atom": 15.1, "magnetic_order": "antiferromagnetic", "kind_of_order_is_decided_in_this_method": true, "net_moment_μB_per_formula_unit": 0.0, "dimensions_of_bonding": 3, "is_polar": false, "nearest_neighbours_Å": {"V–O": 1.65, "Cr–O": 1.88, "Ba–O": 2.81}, "neighbours": {"Ba": "12 O (6 at 2.81 and 6 at 3.16 Å)", "Cr": "6 O at 1.88 Å [CrO₆ octahedron]", "V": "4 O (1 at 1.65 and 3 at 1.72 Å) [VO₄ tetrahedron]", "O1": "1 V at 1.65 Å and 3 Ba at 3.16 Å", "O2": "1 V at 1.72 Å, 1 Cr at 1.88 Å (V–O–Cr 160°) and 1 Ba at 2.81 Å"}, "shortest_distances_of_other_pairs_Å": {"Ba–Cr": 3.52, "Cr–V": 3.55, "Ba–V": 3.66}, "lowest_mixture_of_other_formulas": [{"formula": "Cr2V4O13", "space_group": "P2_1/c", "share_of_atoms": 0.528, "formation_energy_eV_per_atom": -2.358, "structure_is_from": "the Materials Project"}, {"formula": "Ba2V2O7", "space_group": "P-1", "share_of_atoms": 0.306, "formation_energy_eV_per_atom": -2.956, "structure_is_from": "the Materials Project"}, {"formula": "BaCrO4", "space_group": "Pnma", "share_of_atoms": 0.167, "formation_energy_eV_per_atom": -2.51, "structure_is_from": "the Materials Project"}], "energy_above_that_mixture_meV_per_atom": 53}, "structure": {"cell": {"a": 5.452, "c": 7.039}, "sites": [["Ba", "1a", 0, 0, 0], ["Cr", "1b", 0, 0, 0.5], ["V", "2d", "1/3", "2/3", 0.2662], ["O", "2d", "1/3", "2/3", 0.032], ["O", "6i", 0.1588, 0.8412, 0.3379]], "relaxed_in": "r²SCAN+U (U = 1 eV on Cr and 1 eV on V)", "before_relaxation": {"source": "a calculated one from the Alexandria database", "space_group": "P-3m1", "cell": {"a": 5.551, "c": 7.218}, "sites": [["Ba", "1a", 0, 0, 0], ["Cr", "1b", 0, 0, 0.5], ["V", "2d", "1/3", "2/3", 0.2653], ["O", "2d", "1/3", "2/3", 0.032], ["O", "6i", 0.1589, 0.8411, 0.3368]]}}, "notes_on_the_results": {"notes": ["Through its 12 O, Ba shares faces with 2 Cr, and edges with 6 Ba and 6 V. Through its 6 O, Cr shares faces with 2 Ba, and corners with 6 V. Through its 4 O, V shares edges with 3 Ba, and corners with 3 Cr.", "Occupations of the d shells' natural orbitals, out of 1 for each spin, with U = 1 eV on Cr and 1 eV on V: Cr, majority 0.95 × 2, 0.37 × 2, 0.36 and minority 0.32, 0.31, 0.21, 0.15 × 2; V, 0.36, 0.34 × 2, 0.31, 0.30 in both spins.", "The electrons with a U may settle in several states, and this is the lowest that a search found in this cell.", "In our tests on oxides of tetravalent or pentavalent Cr, so narrow a gap in r²SCAN with a U was typically a quarter of HSE06's. So it may be several times too narrow, though the only one that we could set against measurement was too wide."]}, "run_times": {"relaxation_and_ground_state": ["The learned potential PET-OMat, first guess at the structure, which DFT may not use (12 atoms): 8 s on 4 vCPUs (Intel Xeon).", "r²SCAN+U single point, 13 runs: from 9 s (12 atoms, 108 k-points, light settings) to 33 s (12 atoms, 72 k-points, spin-polarised) on 4 vCPUs (AMD EPYC), summing to 3.8 min.", "r²SCAN+U single point, 3 runs (24 atoms, spin-polarised): from 20 s (72 k-points, light settings) to 27 s (144 k-points) on 16 vCPUs (AMD EPYC), summing to 68 s.", "r²SCAN+U search for the lowest filling of the orbitals, 2 runs (spin-polarised, light settings): 10 s (24 atoms, 9 k-points) and 2.5 min (12 atoms, 18 k-points) on 4 vCPUs (AMD EPYC).", "r²SCAN+U relaxation (12 atoms, 108 k-points, spin-polarised, 6 steps): 15 s on 16 vCPUs (AMD EPYC).", "r²SCAN+U single point with band energies, 2 runs (24 atoms, 144 k-points, spin-polarised): 35 s (bands at 76 k-points) and 52 s (bands at 112 k-points) on 16 vCPUs (AMD EPYC).", "Together these used 72 vCPU-minutes."]}}